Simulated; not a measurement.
{"formula": "HfZrAu6", "space_group": "Pmm2", "property": "plasma frequency and Fermi velocity", "method": {"name": "r²SCAN", "program": "The DFT code and BoltzTraP2 26.3.1", "known_error": "In our tests on 28 metals, its plasma frequencies missed the measured ones by 13% in the median and were mostly too high, most of all in the magnets Fe and FeSn, at 1.7 and 2.6 times the measured."}, "notes": ["BoltzTraP2 interpolated the bands from 1600 irreducible k-points. The sums over the Fermi surface are at 300 K, without spin–orbit coupling. The plasma frequency is Drude's, unscreened. All electrons are taken to have one mean free path λ, which isn't calculated. Correlations that make electrons heavier are left out."], "structure": {"cell": {"a": 4.831, "b": 6.098, "c": 4.918}, "sites": [["Hf", "1a", 0, 0, 0], ["Zr", "1d", 0.5, 0.5, 0.3217], ["Au", "1b", 0, 0.5, 1.0013], ["Au", "1c", 0.5, 0, 0.3173], ["Au", "2g", 0, 0.2506, 0.4965], ["Au", "2h", 0.5, 0.2452, 0.8247]], "relaxed_in": "r²SCAN", "starting_structure": "a calculated one from the Open Quantum Materials Database"}, "values": {"plasma_frequency_eV": 4.51, "rms_fermi_velocity_1e5_m_per_s": 5.68, "resistivity_times_mean_free_path_1e-16_ohm_m2": 14.4, "lowest_plasma_frequency_eV": 3.65, "highest_plasma_frequency_eV": 5.47, "resistivity_times_mean_free_path_along_best_axis_1e-16_ohm_m2": 9.76, "resistivity_times_mean_free_path_along_worst_axis_1e-16_ohm_m2": 20.8}, "ground_state": {"method": "r²SCAN", "program": "dft", "energy_above_hull_meV_per_atom": 0, "magnetic_order": "none"}, "notes_on_the_results": {"notes": ["The plasma frequency is 5.47 eV along b, 4.20 along a and 3.65 along c, with a root mean square of 4.51. On their own k-mesh, these sums have 0.44 states per eV and atom at the Fermi level.", "The resistivity times λ is 9.76 × 10⁻¹⁶ Ω m² along b, 17.1 along a and 20.8 along c, with a harmonic mean of 14.4."]}, "run_times": {"this_property": ["r²SCAN single point with band energies (8 atoms, 300 k-points, bands at 96 k-points): 37 s on 4 vCPUs (AMD EPYC).", "r²SCAN single point with band energies, 7 runs (8 atoms, 300 k-points): from 17 s (bands at 244 k-points) to 33 s (bands at 320 k-points) on 16 vCPUs (AMD EPYC), summing to 3.0 min.", "BoltzTraP2, band interpolation and Boltzmann transport, 4 runs (8 atoms, 6 bands): from 7 s (96 irreducible k-points) to 24 s (1,600 irreducible k-points) on 4 vCPUs (AMD EPYC), summing to 48 s.", "Together these used 54 vCPU-minutes."]}}